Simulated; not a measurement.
{"property": "binding energies and charge levels of a defect pair", "host": "monoclinic ZrO₂", "formula": "ZrO2", "space_group": "P2_1/c", "defect": "La on a site of Zr next to Mg on a site of Zr", "symbol": "La_Zr–Mg_Zr", "method": "The defects' values and the gaps are calculated by DFT, and not measured. The main ones are the hybrid HSE06's, with PBE0's and r²SCAN's beside them where those were obtained. The program is the DFT code, a plane-wave PAW code, at 420 eV, with one mean-value k-point in each supercell. In every functional the cell is held at r²SCAN's lattice, and the host's sites and the distances between them are r²SCAN's. At each charge r²SCAN relaxed many starts in the small cell (sites, bonds made or broken, spins and random moves), and the best of those in the main cell. HSE06 then relaxed the best few at the charges that might be stable, with further starts where a carrier might settle on one atom. PBE0, whose gap is wider, relaxed HSE06's lowest states again. Charged cells have Kumagai and Oba's correction (Phys. Rev. B 89, 195205), by our own code, with the static permittivity. Band edges are the perfect crystal's in the same functional, a hybrid's from a coarse mesh plus r²SCAN's change to a fine one, and they aren't shifted to the measured gap. As a check of the size, r²SCAN's lowest structures were relaxed again in the large cell. There is no spin–orbit coupling, dispersion term or vibrational energy. Each run's spin is collinear and fixed. Open shells with no net spin were tried only on dangling bonds in a covalent crystal, or where some moments had turned over by themselves. Holes on separate anions were mostly tried only with parallel spins, so their net spin is undecided.", "known_error": "Against 60 measured levels of pairs, most of them in Si and none a deep one in an oxide, this method's HSE06 missed by 0.09 eV on average and by at most 0.42, so close levels or spins may be in the wrong order, and 14 of the 60 came out metastable or at or beyond a band's edge. Against 18 measured binding energies HSE06 missed by 0.21 eV on average and by at most 0.74, nearly always binding too strongly. Other functionals' values weren't checked against measurements. Levels in wide-gap oxides and nitrides are probably less sure, since they move with the share of exact exchange. The large cell moved about 95% of r²SCAN's levels and bindings by 0.09 eV or less, though it tends to move a layered host's further. Searching 61 defects again, with three times the random moves, found a lower state in HSE06 for 5 of them, by 0.2 to 0.5 eV, and at 7 of 183 stable charges.", "definitions": "The two parts are nearest neighbours of their kinds of site, and an interstitial lies beside its partner or on an atom beside it. A binding energy is the separate parts' energy less the pair's, so it's positive where they attract. At a fixed charge the parts share it in the cheapest way that their counted states allow, which may leave a hole (h⁺) or an electron (e⁻) to the crystal. At a given Fermi level each has its own stable charge, and electrons come and go at that level. A neutral defect is the lowest of its neutral state and its charged ones with their carriers given to the crystal, at the band's edge or self-trapped. Each charge has the lowest sites, shape and spin that were found for it, so a level may join states on unlike sites. Levels are thermodynamic. Stable charges, structures and unlabelled values are HSE06's. A level at or just beyond an edge is of a localised state, and may lie inside the real gap, above all where HSE06's is too narrow. Another functional's values are for the same charges, from its own valence band, and may lie outside its own gap. They're left out where no such state was obtained in it, or its lowest isn't counted. A state isn't counted if a carrier has over 30% of its weight spread on the far half of the atoms, so shallow, hydrogen-like levels are missing, and such a donor or acceptor shows as charged across the gap. Nor is one in which the host breaks down at an extreme charge, by joining its anions with more holes than the parts bring or by further atoms leaving their sites, though most that have a milder charge's shape do count, as do most pairs with v_O at +2. Such states weren't searched in full. A state's energy is its cell's less the perfect cell's, with its electrons exchanged at the valence band's top and no reservoir for its atoms. Its nearest atoms are in Å from its middle. An atom's moment is the spin in its share of the cell, which can be a neighbour's dangling bond's. A small v is a vacancy.", "notes_with_values_in_HSE06_unless_they_name_another_method": ["Some of these results are doubtful; see the notes after them."], "band_gap_eV": {"HSE06": 5.21, "PBE0": 5.97, "r2SCAN": 4.16}, "binding_energies": {"at_fixed_charge": [{"reaction": "La_Zr(0) + Mg_Zr(+1) → La_Zr–Mg_Zr(+1)", "doubt": "Undecided, since in HSE06 it would move by -0.7 eV with the rearranged states that aren't counted.", "binding_eV": {"HSE06": 1.1}}, {"reaction": "La_Zr(0) + Mg_Zr(0) → La_Zr–Mg_Zr(0)", "binding_eV": {"HSE06": 1.07, "PBE0": 1.08, "r2SCAN": 1.14, "r2SCAN_in_the_large_cell": 1.14}}, {"reaction": "La_Zr(-1) + Mg_Zr(0) → La_Zr–Mg_Zr(-1)", "binding_eV": {"HSE06": 0.86, "PBE0": 0.86, "r2SCAN": 0.95, "r2SCAN_in_the_large_cell": 0.96}}, {"reaction": "La_Zr(-1) + Mg_Zr(-2) → La_Zr–Mg_Zr(-3)", "binding_eV": {"HSE06": -0.12, "PBE0": -0.11, "r2SCAN": -0.09, "r2SCAN_in_the_large_cell": -0.14}}], "by_fermi_level_in_HSE06": [{"fermi_level": "the host's own trapped hole's", "reaction": "La_Zr(+2) + Mg_Zr(+2) + 3 e⁻ → La_Zr–Mg_Zr(+1)", "doubt": "Undecided, since in HSE06 it would move by -1.5 eV with the rearranged states that aren't counted.", "binding_eV": {"HSE06": 0.76}}, {"fermi_level": "mid-gap", "reaction": "La_Zr(-1) + Mg_Zr(-2) → La_Zr–Mg_Zr(-3)", "binding_eV": {"HSE06": -0.12}}, {"fermi_level": "the conduction band's bottom", "reaction": "La_Zr(-1) + Mg_Zr(-2) → La_Zr–Mg_Zr(-3)", "binding_eV": {"HSE06": -0.12}}], "between_neutral_defects_in_HSE06": {"binding_eV": {"HSE06": 1.07}, "with_their_carriers_in_the_crystal": []}, "further_apart_in_r2SCAN": {"charge": -3, "about": "Some pairings beyond nearest neighbours, on the nearest pair's kinds of site, each relaxed once at its spin, with no search. A negative energy means that it's bound more strongly.", "pairings": [{"sites_apart_Å": 4.56, "energy_above_the_nearest_pair_eV": {"r2SCAN": 0.1}}]}}, "stable_charges_in_HSE06": [1, 0, -1, -3], "charge_transition_levels": [{"transition": "(+1/0)", "above_valence_band_eV": {"HSE06": 0.69, "r2SCAN": 0.08}, "below_conduction_band_in_HSE06_eV": 4.52}, {"transition": "(0/-1)", "above_valence_band_eV": {"HSE06": 0.95, "PBE0": 1.33, "r2SCAN": 0.36, "r2SCAN_in_the_large_cell": 0.36}, "below_conduction_band_in_HSE06_eV": 4.26}, {"transition": "(-1/-3)", "above_valence_band_eV": {"HSE06": 1.84, "PBE0": 2.23, "r2SCAN": 1.08, "r2SCAN_in_the_large_cell": 1.12}, "below_conduction_band_in_HSE06_eV": 3.36}], "levels_of_metastable_charges_between": [{"transition": "(-1/-2)", "above_valence_band_eV": {"HSE06": 1.99, "r2SCAN": 1.07}, "below_conduction_band_in_HSE06_eV": 3.22}, {"transition": "(-2/-3)", "above_valence_band_eV": {"HSE06": 1.7, "r2SCAN": 1.1}, "below_conduction_band_in_HSE06_eV": 3.51}], "parts_alone": {"La_Zr": {"stable_charges_in_HSE06": [2, 1, 0, -1], "charge_transition_levels": [{"transition": "(+2/+1)", "above_valence_band_eV": {"HSE06": 0.28, "PBE0": 0.66}, "below_conduction_band_in_HSE06_eV": 4.93}, {"transition": "(+1/0)", "above_valence_band_eV": {"HSE06": 0.36, "PBE0": 0.74, "r2SCAN": -0.12, "r2SCAN_in_the_large_cell": -0.11}, "below_conduction_band_in_HSE06_eV": 4.85}, {"transition": "(0/-1)", "above_valence_band_eV": {"HSE06": 0.73, "PBE0": 1.11, "r2SCAN": 0.16, "r2SCAN_in_the_large_cell": 0.18}, "below_conduction_band_in_HSE06_eV": 4.47}]}, "Mg_Zr": {"stable_charges_in_HSE06": [2, 1, 0, -2], "charge_transition_levels": [{"transition": "(+2/+1)", "above_valence_band_eV": {"HSE06": 0.23, "PBE0": 0.61}, "below_conduction_band_in_HSE06_eV": 4.98}, {"transition": "(+1/0)", "above_valence_band_eV": {"HSE06": 0.66, "PBE0": 1.04}, "below_conduction_band_in_HSE06_eV": 4.55}, {"transition": "(0/-2)", "above_valence_band_eV": {"HSE06": 1.36, "PBE0": 1.74, "r2SCAN": 0.57, "r2SCAN_in_the_large_cell": 0.57}, "below_conduction_band_in_HSE06_eV": 3.85}], "levels_of_metastable_charges_between": [{"transition": "(0/-1)", "above_valence_band_eV": {"HSE06": 1.71, "PBE0": 2.09, "r2SCAN": 0.77, "r2SCAN_in_the_large_cell": 0.79}, "below_conduction_band_in_HSE06_eV": 3.5}, {"transition": "(-1/-2)", "above_valence_band_eV": {"HSE06": 1.0, "PBE0": 1.39, "r2SCAN": 0.36, "r2SCAN_in_the_large_cell": 0.35}, "below_conduction_band_in_HSE06_eV": 4.2}]}}, "states": [{"method": "HSE06", "charge": 1, "stable_for_fermi_levels_eV": [0.0, 0.69], "net_spin_μB": 2, "structure": "One O lies between the sites, with 1 O at 1.31 Å, 2 Zr at 2.45 to 2.49 Å and 1 La at 2.65 Å. One Mg lies 0.42 Å from a 7-fold site of Zr, with 6 O at 1.96 to 2.17 Å. One La lies on a 7-fold site of Zr, with 9 O at 2.22 to 3.19 Å. A 3-fold site of O is empty, 1.52 Å from the O, 2.50 Å from the Mg and 1.86 Å from the La. Its largest moments, in μB, are 0.72 on O, 0.48 on O, 0.44 on O and 0.28 on O.", "energy_eV": {"HSE06": 203.11}, "of_which_Kumagai_Oba_correction_eV": 0.038, "nearest_atoms": ["O -0.24 -1.32 0.20", "Mg 1.32 0.70 1.41", "La -1.33 0.79 -0.96", "O -0.12 -0.92 1.44", "O 1.79 2.06 2.74", "O 2.41 -0.61 0.17", "O 2.05 -0.59 2.94", "O -0.61 1.58 1.26", "O 2.12 2.10 0.02", "O -0.21 2.56 -1.69", "Zr 1.55 -1.81 -1.40", "O 0.47 -0.70 -2.85", "O -2.30 -0.68 -2.41", "O -3.04 2.09 0.13", "O -2.63 2.01 -2.64", "O -0.23 -2.88 -1.72", "O -2.78 -0.75 0.34", "Zr -2.06 -2.24 1.63", "O -0.78 -3.71 0.99", "O -1.06 2.29 3.43"], "next_state_found": {"method": "HSE06", "higher_by_eV": {"HSE06": 0.65}, "net_spin_μB": 2, "structure": "One La lies on a 7-fold site of Zr, with 7 O at 2.26 to 3.02 Å. One Mg lies 0.37 Å from a 7-fold site of Zr, with 7 O at 1.99 to 2.50 Å. Those two atoms are 3.72 Å apart. Of the host's other atoms, these have drawn together: O–O from 2.80 to 1.31 Å. Its largest moments, in μB, are 0.82 on O, 0.46 on O and 0.42 on O."}}, {"method": "HSE06", "charge": 0, "stable_for_fermi_levels_eV": [0.69, 0.95], "net_spin_μB": 1, "structure": "One O lies between the sites, with 1 O at 1.31 Å, 2 Zr at 2.45 to 2.47 Å and 1 La at 2.67 Å. One Mg lies 0.39 Å from a 7-fold site of Zr, with 6 O at 1.96 to 2.22 Å. One La lies on a 7-fold site of Zr, with 9 O at 2.23 to 3.19 Å. A 3-fold site of O is empty, 1.54 Å from the O, 2.46 Å from the Mg and 1.86 Å from the La. Its largest moments, in μB, are 0.47 on O and 0.43 on O.", "energy_eV": {"HSE06": 203.802}, "of_which_Kumagai_Oba_correction_eV": 0, "nearest_atoms": ["O -0.22 -1.35 0.24", "Mg 1.24 0.75 1.39", "La -1.29 0.78 -0.97", "O -0.12 -0.91 1.47", "O 1.79 2.05 2.75", "O -0.59 1.58 1.08", "O 2.17 2.11 0.02", "O 2.41 -0.61 0.17", "Zr 1.56 -1.82 -1.40", "O 2.07 -0.60 2.94", "O -0.17 2.55 -1.75", "O 0.50 -0.73 -2.87", "O -2.29 -0.72 -2.44", "O -3.07 2.04 0.10", "Zr -2.03 -2.24 1.63", "O -2.61 2.00 -2.66", "O -0.22 -2.88 -1.71", "O -2.76 -0.78 0.33", "O -0.76 -3.74 1.00"], "next_state_found": {"method": "HSE06", "higher_by_eV": {"HSE06": 0.32}, "net_spin_μB": 1, "structure": "One O lies between the sites, with 1 O at 1.46 Å, 1 Mg at 2.00 Å, 2 Zr at 2.15 to 2.88 Å and 1 La at 2.78 Å. One La lies 0.37 Å from a 7-fold site of Zr, with 8 O at 2.23 to 2.84 Å. One Mg lies 0.43 Å from a 7-fold site of Zr, with 6 O at 1.97 to 2.53 Å. A 3-fold site of O is empty, 1.06 Å from the O, 1.74 Å from the La and 2.45 Å from the Mg. Its largest moments, in μB, are 0.74 on O."}}, {"method": "HSE06", "charge": -1, "stable_for_fermi_levels_eV": [0.95, 1.84], "net_spin_μB": 0, "structure": "One O lies between the sites, with 1 O at 1.45 Å, 1 Mg at 2.01 Å, 2 Zr at 2.15 to 2.84 Å and 1 La at 2.80 Å. One La lies 0.36 Å from a 7-fold site of Zr, with 8 O at 2.23 to 3.10 Å. One Mg lies 0.41 Å from a 7-fold site of Zr, with 6 O at 1.98 to 2.33 Å. A 3-fold site of O is empty, 1.08 Å from the O, 1.74 Å from the La and 2.40 Å from the Mg.", "energy_eV": {"HSE06": 204.749}, "of_which_Kumagai_Oba_correction_eV": 0.121, "nearest_atoms": ["O -0.82 -0.04 -0.55", "La 1.64 -1.19 0.12", "Mg -1.01 1.54 0.69", "O -2.08 0.01 -1.27", "O 0.82 2.29 0.74", "O -2.15 2.83 1.71", "O -0.08 0.36 2.18", "Zr -0.59 -1.05 -2.44", "O -1.74 2.69 -0.99", "O 0.65 -3.06 0.80", "O 2.74 0.23 1.55", "O -2.65 0.08 1.49", "O 1.06 -2.07 -2.00", "O 3.08 0.28 -1.23", "O 3.04 -2.47 1.74", "O 3.47 -2.54 -1.01", "O -1.67 -2.58 -0.99", "O 0.64 0.52 -2.92", "Zr -3.21 -1.43 0.10"], "next_state_found": {"method": "HSE06", "higher_by_eV": {"HSE06": 0.19}, "net_spin_μB": 0, "structure": "One O lies between the sites, with 1 O at 1.45 Å, 2 Zr at 2.33 to 2.40 Å and 1 La at 2.57 Å. One Mg lies 0.30 Å from a 7-fold site of Zr, with 6 O at 1.98 to 2.24 Å. One La lies on a 7-fold site of Zr, with 8 O at 2.26 to 2.99 Å. A 3-fold site of O is empty, 1.46 Å from the O, 2.43 Å from the Mg and 1.82 Å from the La."}}, {"method": "HSE06", "charge": -2, "stable_for_fermi_levels_eV": null, "net_spin_μB": 1, "structure": "One La lies 0.31 Å from a 7-fold site of Zr, with 7 O at 2.25 to 2.51 Å. One Mg lies on a 7-fold site of Zr, with 6 O at 2.01 to 2.28 Å. Those two atoms are 3.80 Å apart. Its largest moments, in μB, are 0.54 on O and 0.43 on O.", "energy_eV": {"HSE06": 206.738}, "of_which_Kumagai_Oba_correction_eV": 0.413}, {"method": "HSE06", "charge": -3, "stable_for_fermi_levels_eV": [1.84, 5.21], "net_spin_μB": 0, "structure": "One La lies on a 7-fold site of Zr, with 7 O at 2.24 to 2.52 Å. One Mg lies on a 7-fold site of Zr, with 6 O at 2.00 to 2.26 Å. Those two atoms are 3.78 Å apart.", "energy_eV": {"HSE06": 208.437}, "of_which_Kumagai_Oba_correction_eV": 0.863, "nearest_atoms": ["La 1.35 -1.30 -0.24", "Mg -1.35 1.30 0.24", "O -0.57 -0.26 -0.73", "O 0.41 2.29 0.46", "O -0.54 0.42 2.04", "O -2.11 2.62 -1.32", "O -2.53 2.76 1.37", "O -3.01 0.04 1.13", "O 0.29 -3.18 0.47", "O 2.35 0.19 1.26", "O 0.66 -2.15 -2.36", "O 2.75 0.24 -1.57", "O 3.15 -2.62 -1.36", "O 2.70 -2.57 1.46", "O -2.84 -0.04 -1.75"], "next_state_found": {"method": "HSE06", "higher_by_eV": {"HSE06": 0.09}, "net_spin_μB": 0, "structure": "One La lies on a 7-fold site of Zr, with 7 O at 2.25 to 2.46 Å. One Mg lies on a 7-fold site of Zr, with 7 O at 2.05 to 2.65 Å. Those two atoms are 3.99 Å apart."}}], "search": {"charges_tried": [-5, -4, -3, -2, -1, 0, 1, 2], "r2SCAN_relaxations_in_the_small_cell": 461, "r2SCAN_relaxations_in_the_main_cell": 49, "HSE06_relaxations": 44}, "host_crystal": {"lattice": "relaxed in r²SCAN", "primitive_cell_Å": ["5.1540 0.0000 -0.0098", "0.0000 5.2256 0.0000", "-0.8618 0.0000 5.2606"], "atoms_Å": ["Zr 0.9036 0.2201 1.5249", "Zr 3.3885 5.0055 3.7259", "Zr 3.8195 2.8328 1.0956", "Zr 0.4727 2.3927 4.1552", "O -0.1904 3.8812 2.7459", "O 4.4826 1.3444 2.5049", "O 4.0516 1.2684 5.1352", "O 0.2405 3.9572 0.1156", "O 1.6574 0.8734 3.4432", "O 2.6348 4.3522 1.8076", "O 2.2039 3.4861 4.4379", "O 2.0883 1.7394 0.8129"], "static_permittivity_in_r2SCAN_xx_yy_zz": [22.5, 21.0, 16.8], "supercells": {"small": {"atoms": 72, "nearest_image_Å": 9.6}, "main": {"atoms": 144, "nearest_image_Å": 12.5, "matrix": [[-1, -2, -1], [1, -2, 1], [-2, 1, 1]], "k_point": [0.23, -0.23, 0.208]}, "large": {"atoms": 288, "nearest_image_Å": 16}}}, "notes_on_the_results": {"notes_with_values_in_HSE06_unless_they_name_another_method": ["La_Zr–Mg_Zr(+1) has more of the host's atoms off their sites than at -3, so its further carriers may be held by the rearranged host as much as by the defect.", "La_Zr–Mg_Zr(+1) wasn't searched in full, and its shape wasn't carried to further charges.", "La_Zr–Mg_Zr(0) has more of the host's atoms off their sites than at -3, so its further carriers may be held by the rearranged host as much as by the defect.", "La_Zr–Mg_Zr(-1) has more of the host's atoms off their sites than at -3, so its further carriers may be held by the rearranged host as much as by the defect.", "La_Zr–Mg_Zr(+2) has a state in which atoms of the host have joined or left their sites to take the further holes, which isn't counted. It would lie under the less positive charges for a Fermi level below 0.53 eV.", "La_Zr(+1) has a state in which atoms of the host have joined or left their sites to take the further holes, which isn't counted. It would lie under the less positive charges for a Fermi level below 1.02 eV. The state that is given lies 0.96 eV above it.", "La_Zr(+2) has a state in which atoms of the host have joined or left their sites to take the further holes, which isn't counted. It would lie under the less positive charges for a Fermi level below 0.73 eV. The state that is given lies 0.82 eV above it.", "Mg_Zr(+2) has more bonds between the host's anions than at -2, so its further holes may be held by the rearranged host as much as by the defect.", "Mg_Zr(+1) has more bonds between the host's anions than at -2, so its further holes may be held by the rearranged host as much as by the defect.", "Mg_Zr(+1) has a state in which atoms of the host have joined or left their sites to take the further holes, which isn't counted. It would lie under the less positive charges for a Fermi level below 0.91 eV. The state that is given lies 0.25 eV above it.", "Mg_Zr(+2) has a state in which atoms of the host have joined or left their sites to take the further holes, which isn't counted. It would lie under the less positive charges for a Fermi level below 0.95 eV. The state that is given lies 1.01 eV above it.", "In HSE06 the host traps a hole by itself, 0.17 eV from the band's edge, so a further one that a defect holds no more than 0.05 eV deeper isn't counted."]}, "run_times": ["search of many r²SCAN relaxations, four at a time, in the small cell, 11 runs (72 atoms): 497 to 2,610 s each on 16 vCPUs (AMD EPYC, Intel Xeon).", "r²SCAN relaxation, in the main cell, 51 runs: 39 to 355 s each on 8 vCPUs (AMD EPYC, Intel Xeon).", "HSE06 band edges, in the primitive cell (12 atoms): 15 s on 32 vCPUs (AMD EPYC).", "r²SCAN band edges, in the primitive cell, 2 runs (12 atoms): 4 to 33 s each on 32 vCPUs (AMD EPYC).", "HSE06 relaxation, in the main cell, 45 runs: 6 to 31 s each on one H100.", "r²SCAN relaxation, in the large cell, 5 runs: 4 to 14 s each on one H100.", "PBE0 relaxation, in the main cell, 5 runs: 5 to 15 s each on one H100.", "PBE0 band edges, in the primitive cell (12 atoms): 13 s on 32 vCPUs (AMD EPYC)."]}